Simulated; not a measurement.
{"material": "amorphous As₃₁Sb₃₁Se₃₈", "family": "infrared chalcogenide glasses", "design": {"base": "Se", "second": "As", "second_percent": 31, "third": "Sb", "third_percent": 31, "fourth": null, "fourth_percent": 0}, "nominal_atomic_percent": {"As": 31.0, "Sb": 31.0, "Se": 38.0}, "method": "One cell of this glass, which learned potentials quenched from the melt and DFT then relaxed. One cell's values scatter about the glass's. The melts were cooled under a load, which was chosen to bring six trial glasses near their measured densities. So fast a quench leaves more disorder than a real glass has, and the composition may really crystallise or unmix. VASP then calculated the cells in r²SCAN+rVV10 at one k-point, without spin. A cell counts as relaxed if no force is over 0.15 eV/Å. A learned potential proposes how the ions follow a strain or a field, and directions in which it slides are pinned. That can leave one cell's modulus a fifth too high. The moduli are Voigt's averages, an upper bound. Neighbours are counted within 0.4 Å of the sum of their covalent radii but not across four-membered rings, and their means are over the atoms. The mean bond length averages each kind of bond's median. The formation energy is from the elements' crystals and molecules, whose runs had their own cutoff and k-meshes, with no correction. The electrons' responses are plain r²SCAN's. The spectrum is of independent electrons on a finer mesh, with the empty bands raised by HSE06's shift. Tauc's line is fitted where α is 100,000 to 400,000 per cm. The index is at 1550 nm, from that spectrum alone. The index leaves out the defects' absorption, below the Tauc gap or under 0.25 eV in r²SCAN. A nearly gapless cell's index can be a fifth from the others'.", "check_against_measurements": {"summary": "Against measurements on chalcogenide films and glasses, this method's mean error, and its root-mean-square error in a change, were: density 3% low and 4% (32 cases, and 1 with no value); Young's modulus 14% low and 20% (32 cases); index 7% high and 11% (18 cases); dielectric constant κ 4% high and 24% (8 cases, and 2 with no value); Tauc gap 22% low and 29% (27 cases). Over amorphous materials of all sorts, they were 1% high and 2% for 50 bond lengths, and 1% high and 13% for 53 coordination numbers. Between like materials the Tauc gap did no better than predicting no change. There were too few cases to judge dielectric constant κ. No formation energy or thermal conductivity was compared.", "properties": {"density": {"bar": "met", "least_change_taken_as_resolved": "10%"}, "Young's modulus": {"bar": "missed, with an error in a change of 20%, against a bar of 13% and 44% for predicting no change", "least_change_taken_as_resolved": "22%"}, "refractive index": {"bar": "missed, with an error in a change of 11%, against a bar of 3.5% and 22% for predicting no change", "least_change_taken_as_resolved": "13%"}, "mean bond length": {"bar": "missed, with an error in a change of 2.7% among films, against a bar of 2% and 22% for predicting no change", "least_change_taken_as_resolved": "4%"}, "mean coordination number": {"bar": "missed, with an error in a change of 13% (15% among films), against a bar of 10% and 69% for predicting no change", "least_change_taken_as_resolved": "17%"}}, "failed": {"Tauc gap, between like materials": "an error in a change of 29%, against a bar of 9% and 24% for predicting no change"}}, "atoms_in_the_cell": {"As": 31, "Sb": 31, "Se": 38}, "density_g_per_cm3": 5.145, "youngs_modulus_gpa": 18.258, "mean_coordination": 2.66, "mean_bond_length_angstrom": 2.604, "formation_energy_ev_per_atom": -0.042, "refractive_index": 3.844, "tauc_gap_ev": 0.868, "bulk_modulus_gpa": 15.219, "shear_modulus_gpa": 7.022, "hse06_gap_between_levels_at_gamma_ev": 1.043, "failures": ["It gave no response to a field. The electrons didn't reach self-consistency."], "structure_from_the_learned_potential": {"cubic_cell_side_angstrom": 14.239, "positions_angstrom": {"As": [[9.518, 12.876, 2.623], [12.612, 10.613, 12.849], [4.246, 7.481, 10.673], [12.413, 4.623, 14.159], [7.951, 4.64, 6.375], [10.729, 3.862, 1.576], [10.578, 9.866, 6.823], [11.502, 9.306, 10.565], [6.095, 4.602, 4.684], [2.046, 13.99, 5.244], [13.981, 5.188, 1.775], [2.64, 13.469, 9.203], [12.021, 11.558, 9.637], [12.675, 12.386, 1.4], [12.874, 10.669, 6.949], [1.563, 2.708, 10.649], [12.052, 12.766, 11.823], [10.345, 8.217, 8.629], [0.41, 0.429, 13.736], [14.126, 1.107, 11.393], [6.443, 5.856, 7.947], [10.015, 4.912, 9.18], [3.324, 1.789, 12.11], [5.486, 6.716, 5.855], [0.062, 8.843, 6.064], [10.965, 10.914, 0.427], [1.837, 2.232, 0.313], [11.124, 0.352, 3.584], [0.228, 2.798, 2.113], [0.661, 13.077, 10.626], [12.096, 4.897, 3.378]], "Sb": [[11.231, 7.003, 13.63], [7.733, 8.684, 9.244], [10.066, 2.449, 8.124], [2.839, 9.742, 10.926], [11.92, 1.461, 1.288], [3.291, 8.066, 2.096], [11.154, 2.42, 12.099], [4.591, 3.842, 8.293], [2.364, 5.919, 11.783], [11.112, 7.427, 3.036], [12.756, 11.515, 4.095], [5.794, 8.146, 12.756], [6.474, 13.996, 9.08], [5.256, 11.62, 1.697], [5.571, 5.357, 0.072], [1.992, 1.622, 8.243], [3.462, 1.073, 2.209], [6.892, 1.907, 13.312], [9.631, 12.63, 13.009], [13.721, 7.807, 9.965], [4.391, 11.193, 6.814], [9.713, 11.97, 8.269], [6.23, 10.977, 12.305], [2.046, 12.703, 12.942], [7.732, 4.86, 10.647], [13.553, 0.496, 7.789], [7.297, 8.4, 4.825], [8.398, 0.509, 5.84], [0.706, 5.027, 6.31], [3.064, 7.993, 6.13], [0.388, 10.906, 0.351]], "Se": [[4.367, 14.106, 10.817], [4.044, 9.55, 4.118], [2.976, 5.674, 0.081], [12.791, 8.141, 1.142], [6.095, 3.008, 1.269], [11.682, 4.674, 10.847], [13.029, 6.857, 6.527], [9.447, 0.677, 0.097], [4.982, 3.478, 11.811], [13.977, 0.347, 5.225], [0.569, 7.805, 12.386], [3.756, 9.924, 0.257], [10.704, 13.626, 6.504], [5.618, 6.901, 2.206], [9.653, 2.126, 4.263], [7.518, 13.26, 3.875], [12.622, 2.897, 7.794], [7.398, 10.844, 0.451], [2.06, 6.299, 4.452], [8.374, 10.708, 10.899], [8.189, 7.239, 11.702], [4.772, 10.748, 9.407], [8.767, 3.773, 12.82], [6.876, 2.275, 8.79], [10.213, 10.913, 3.904], [9.321, 6.977, 1.173], [4.785, 13.73, 0.288], [5.208, 13.699, 6.825], [14.016, 9.246, 3.707], [9.118, 6.567, 5.515], [1.757, 11.933, 6.484], [2.337, 5.86, 8.155], [10.104, 0.94, 10.249], [4.576, 3.147, 5.771], [2.056, 13.195, 2.931], [1.047, 9.705, 9.057], [7.23, 10.077, 6.793], [1.856, 2.921, 3.794]]}}, "structure_relaxed_by_dft": {"cubic_cell_side_angstrom": 14.32, "positions_angstrom": {"As": [[9.549, 12.954, 2.638], [12.765, 10.563, 12.958], [4.319, 7.511, 10.715], [12.556, 4.618, 14.2], [8.035, 4.756, 6.305], [10.71, 3.861, 1.371], [10.629, 9.831, 6.841], [11.388, 9.432, 10.573], [6.078, 4.784, 4.725], [2.073, 14.118, 5.206], [14.009, 5.138, 1.858], [2.58, 13.572, 9.315], [11.978, 11.678, 9.717], [12.905, 12.5, 1.534], [13.034, 10.123, 7.358], [1.472, 2.805, 10.803], [12.13, 12.766, 11.964], [10.189, 8.309, 8.684], [0.392, 0.426, 13.843], [14.112, 1.149, 11.53], [6.605, 5.853, 8.025], [10.017, 4.955, 9.273], [3.266, 1.84, 12.21], [5.463, 6.816, 6.062], [0.012, 8.556, 5.975], [11.203, 10.932, 0.558], [1.862, 2.243, 0.292], [11.102, 0.458, 3.588], [0.249, 2.744, 2.159], [0.54, 13.206, 10.684], [12.012, 4.762, 3.313]], "Sb": [[11.413, 7.041, 13.654], [7.593, 8.875, 9.244], [10.161, 2.518, 8.163], [2.662, 9.552, 11.325], [11.813, 1.434, 1.224], [3.411, 8.155, 2.191], [11.294, 2.43, 12.12], [4.823, 3.779, 8.365], [2.514, 5.889, 11.935], [11.213, 7.384, 2.981], [12.94, 11.624, 4.115], [5.884, 8.141, 12.781], [6.381, 13.973, 9.101], [5.264, 11.71, 1.723], [5.705, 5.416, 0.168], [2.048, 1.7, 8.431], [3.531, 1.07, 2.146], [6.879, 1.974, 13.382], [9.755, 12.548, 13.196], [13.521, 8.288, 9.34], [4.291, 11.316, 7.011], [9.764, 12.012, 8.209], [6.177, 11.003, 12.409], [2.0, 12.785, 12.961], [7.751, 4.906, 10.773], [13.673, 0.65, 7.804], [7.165, 8.561, 4.927], [8.457, 0.408, 5.928], [0.923, 4.823, 6.189], [2.93, 7.979, 6.382], [0.464, 10.986, 0.358]], "Se": [[4.37, 14.226, 10.909], [4.106, 9.574, 4.244], [3.124, 5.705, 0.179], [12.958, 8.114, 1.139], [6.182, 3.02, 1.321], [11.715, 4.726, 10.903], [13.155, 6.471, 6.006], [9.515, 0.609, 14.254], [4.989, 3.509, 11.944], [14.096, 0.527, 5.232], [0.78, 7.802, 12.305], [3.801, 10.011, 0.305], [10.809, 13.684, 6.486], [5.786, 7.01, 2.255], [9.478, 2.094, 4.242], [7.596, 13.178, 3.997], [12.711, 3.049, 7.802], [7.403, 10.902, 0.458], [2.355, 6.236, 4.519], [8.313, 10.83, 10.935], [8.241, 7.328, 11.725], [4.632, 11.003, 9.554], [8.783, 3.81, 12.901], [6.94, 2.212, 8.894], [10.389, 11.008, 3.864], [9.455, 7.038, 1.052], [4.785, 13.779, 0.22], [5.07, 13.843, 6.884], [14.172, 9.327, 3.712], [9.114, 6.75, 5.467], [1.67, 12.146, 6.533], [2.197, 5.966, 8.166], [10.243, 0.976, 10.256], [4.735, 3.149, 5.829], [2.068, 13.289, 2.909], [1.175, 9.995, 9.265], [7.307, 10.295, 6.88], [2.034, 2.996, 3.683]]}}, "run_times": ["melt and quench on a learned NEP in LAMMPS, and an anneal on PET-MAD-S 1.6, 6 runs (100 atoms): 667 to 708 s each on 4 vCPUs (Intel Xeon).", "r²SCAN+rVV10 relaxation in VASP, 6 runs (100 atoms): 598 to 1,773 s each on 16 vCPUs (AMD EPYC).", "r²SCAN response to a field in VASP, with no result: 9,590 s on 16 vCPUs (AMD EPYC).", "r²SCAN+rVV10 elastic constants in VASP, 6 runs (100 atoms): 840 to 1,458 s each on 16 vCPUs (AMD EPYC).", "HSE06 levels in VASP, 4 runs (100 atoms): 157 to 395 s each on 16 vCPUs (AMD EPYC).", "r²SCAN optical spectrum in VASP, 4 runs (100 atoms): 413 to 836 s each on 16 vCPUs (AMD EPYC, Intel Xeon).", "r²SCAN response to a field in VASP, 3 runs (100 atoms): 1,867 to 5,584 s each on 16 vCPUs (AMD EPYC, Intel Xeon).", "r²SCAN+rVV10 force constants in VASP, 3 runs (100 atoms): 607 to 735 s each on 16 vCPUs (AMD EPYC)."]}